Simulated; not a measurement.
{"formula": "K3CeF7", "space_group": "Cm", "property": "effective masses", "method": {"name": "r²SCAN without spin–orbit coupling or phonons, as the bare bands' conductivity masses, averaged over each edge's carriers at 300 K", "program": "The DFT code and BoltzTraP2 26.3.1"}, "notes": ["A carrier's mass is the harmonic mean over directions.", "The distance to the next band is the least at one k-point, among the states within 0.1 eV of the edge.", "Values are capped at 50 mₑ. A heavier mass is only rough, and the interpolation's noise can make it far too light.", "Coordinates of k are in the reciprocal axes of the conventional cell.", "The remaining notes are on the crystal's structure and ground state.", "The gap of a halide in r²SCAN is typically 25 to 35% too narrow, by our tests."], "caution": "Some of these results are doubtful; see the notes after them.", "values": {"electron_mass_mₑ": "over 50", "electron_masses_by_direction_mₑ": {"at 14° from the normal to the bc plane": "over 50", "along b": "over 50", "at 14° from c": "over 50"}, "electron_density_of_states_mass_mₑ": "over 50", "conduction_bottom_at": "zone-boundary point k = (0.5, 0.5, 0)", "distance_to_the_next_conduction_band_eV": 0.11, "hole_mass_mₑ": 14, "hole_masses_by_direction_mₑ": {"along a": 9.6, "along b": 9.9, "normal to the ab plane": "over 50"}, "hole_density_of_states_mass_mₑ": 13, "effective_density_of_valence_states_at_300_K_per_cm3": 1.1e+21, "valence_top_at": "zone-boundary point k = (0, 0, 0.5)", "distance_to_the_next_valence_band_eV": 0.0}, "structure": {"cell": {"a": 8.677, "b": 8.267, "c": 7.091, "beta": 124.81}, "sites": [["K", "2a", 0, 0, 0], ["K", "4b", 0.0046, 0.2666, 0.522], ["Ce", "2a", 0.4556, 0, 0.9858], ["F", "2a", 0.1398, 0, 0.7567], ["F", "2a", 0.363, 0, 0.2222], ["F", "2a", 0.644, 0, 0.8668], ["F", "4b", 0.1343, 0.3105, 0.2391], ["F", "4b", 0.3699, 0.2223, 0.7725]], "relaxed_in": "r²SCAN", "starting_structure": "a calculated one from the Alexandria database"}, "ground_state": {"method": "r²SCAN", "program": "dft", "energy_above_hull_meV_per_atom": 5, "magnetic_order": "none"}, "notes_on_the_results": {"notes": ["The conduction band comes within 0.02 eV of its bottom at the zone-boundary point k = (0, 0, 0.5) too.", "Electrons, whose edge lies at the zone-boundary point k = (0.5, 0.5, 0): 4300 mₑ at 14° from the normal to the bc plane, 17000 along b and 21000 at 14° from c, with a harmonic mean of 8800. Their band comes within 0.02 eV of that edge at the zone-boundary point k = (0, 0, 0.5), where the gap counts as direct. Their density-of-states mass, with all bands and valleys, is 50 mₑ. At the edge's own wavevector, the next band lies 0.11 eV higher. Among the states within 0.1 eV of the edge, that vertical distance is no smaller.", "Holes, whose edge lies at the zone-boundary point k = (0, 0, 0.5): 9.59 mₑ along a, 9.91 along b and 77 normal to the ab plane, with a harmonic mean of 13.7. Their density-of-states mass, with all bands and valleys, is 12.5 mₑ. At the edge's own wavevector, the next band lies 0.12 eV lower. Among the states within 0.1 eV of the edge, that vertical distance falls to zero.", "The conduction band may be cerium's 4f, which r²SCAN misplaces."], "on_the_method": {"known_error": "We have no test on bands as narrow as its electrons' and holes', whose masses depend strongly on the functional, and whose real carriers often hop as small polarons."}}, "run_times": {"this_property": ["r²SCAN single point with band energies, 2 runs (11 atoms, 45 k-points): 11 s (bands at 1 k-point) and 25 s (bands at 72 k-points) on 4 vCPUs (Intel Xeon).", "r²SCAN single point with band energies, 3 runs (11 atoms, 45 k-points): from 15 s to 39 s (both of those: bands at 320 k-points) on 16 vCPUs, summing to 84 s.", "BoltzTraP2, band interpolation and Boltzmann transport (11 atoms, 15 bands, 298 irreducible k-points): 7 s on 4 vCPUs (Intel Xeon).", "Together these used 25 vCPU-minutes."]}}